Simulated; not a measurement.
{"step": "Al(CH3CH(CH2)CH3)2(Cp)* → Al(CH3CH(CH2)CH3)2* + (Cp)*", "abbreviations": {"CH3CH(CH2)CH3": "isobutyl, C4H9", "Cp": "cyclopentadienyl, C5H5"}, "face": "CoAl(110)", "about": "Part of a network of reactions for the thermal atomic layer deposition of CoAl on itself. The slab was cut from the crystal at rev-vdW-DF2's lattice (a = 2.839 Å), and is 6.2 Å thick, with its lowest 50% of atoms held and Al and Co outermost. It's the face that NiAl and RhAl have lowest in rev-vdW-DF2, and its surface energy is 5% above that of CoAl's own lowest, (210), at the middle of the film's range of chemical potentials. In rev-vdW-DF2's tests of this slab with Cl, CO and an adatom, a finer k-mesh than the energies' moved an energy of adsorption by up to 0.02 eV (0.8%), a wider cell (where the site was the same) by 0.006 eV (0.3%), and more held layers by 0.04 eV (1.9%), where the percentages are of those energies' mean size. The clean slab has no moment in rev-vdW-DF2, but r²SCAN+rVV10 has a magnetic state that is 41 meV an atom lower, which isn't used.", "method": "Plane-wave PAW DFT in our DFT code. rev-vdW-DF2 made the structures and vibrations, from starts that learned potentials proposed, and r²SCAN+rVV10, optB88-vdW and RPBE are single points on those structures. optB88-vdW is close kin to rev-vdW-DF2, so their agreement shows little, and RPBE has no dispersion, so it binds large fragments too weakly. A star marks what is adsorbed. Each fragment is alone in its cell on a clean face, where a film that grows is crowded and rough. Energies are electronic, with no zero-point energy unless they say so. The slab is Al56Co56, with its lowest 56 atoms held, in a cell of 1.60 nm² by 25 Å, with a dipole correction. Its k-mesh is 2×2 shifted for structures and 2×2 shifted for energies, which are extrapolated from a Gaussian smearing of 0.2 eV. Each energy had a search for lower electronic states. rev-vdW-DF2's also tested for a magnet, and the other methods have spin only where it found one. Wavenumbers are with the slab held still, so by the reduced mass the stretch of a bond to one of its atoms is too low, by up to about half where that atom is much the lighter. Reactants and products are each at their lowest found, and apart, from runs that aren't among those timed here. Free molecules and solids were relaxed in rev-vdW-DF2 too, in cells and meshes of their own, and each method has one cutoff for them and the slab. Atoms count as bonded within 1.22 times the sum of their covalent radii plus 0.1 Å, and hollows of different stacking aren't told apart.", "search": "The learned potential PET-MAD began 32 scans, and refined the lowest, which it also tried at 24 other places. Another learned potential climbed from 32 copies of the lowest tops. DFT tried 3 of the lowest paths, and a lower one may exist. Moves between sites and conformers are taken to be faster than the step. One calculator jumped between all these structures, which is the likely cause of any warning on its trajectory's energy.", "known_errors": ["Against 15 barriers of small molecules on Ru, Rh, Ir and NiAl, derived from measurements (three are those of functionals that match molecular beams, one of them RPBE), the mean absolute error was 0.41 eV (46% of the mean size) in rev-vdW-DF2, 0.50 (55%) in r²SCAN+rVV10, 0.35 (39%) in optB88-vdW and 0.16 (18%) in RPBE. On average rev-vdW-DF2 put the 7 from the gas 0.56 eV (77%) too low, the 5 splittings on the surface 0.29 eV (31%) too low and the 3 recombinations 0.28 eV (22%) too high. In rev-vdW-DF2, 29 differences between them of over 0.2 eV (0.87 on average) were 58% off, and 86% had the right sign. So rev-vdW-DF2 missed our pass mark (0.2 eV and 25%, with differences under 50% off and 85% right in sign). RPBE met it. Trends between faces are barely tested. No measured case had a halogen, a precursor or a large ligand, or was on Mo or a silicide.", "In all 26 whole reactions that were checked against tabulated enthalpies (of metal halides, carbonyls and RuO₄), all four methods put the way from the gaseous precursor to the film too far uphill, by a mean 1.6 to 1.9 eV a molecule (47% to 57% of the mean size). Their spread doesn't show this error, and how it's shared among the steps is unknown.", "A random 162 steps were searched again on PET-MAD alone, about three times as hard and from another seed. In rev-vdW-DF2 its top was over 0.1 eV lower (about 14% of a typical barrier) in 24, and that much higher in 11. Only 10 of the lower ones were converged saddles that lead to the products, and those were at most 0.5 eV lower.", "As a test of the program alone, VASP made r²SCAN+rVV10 single points on the same structures for 1099 steps of smaller fragments without spin. Its barriers differed from our DFT code's by a mean 0.004 eV (0.6% of their mean size), and by at most 0.03."], "outcome": "The top is a saddle that was converged on DFT's forces, with a negative curvature along its mode. DFT relaxations from its two sides gave the structures before and after it. Those could stop at 0.05 eV/Å, so either may be a shelf and no true minimum.", "top_above_the_reactants_eV": {"rev-vdW-DF2": 0.78, "r²SCAN+rVV10": 0.99, "optB88-vdW": 0.62, "RPBE": 0.16, "range": "0.83 eV, 130% of their mean size (0.37 eV without RPBE)"}, "top_above_the_free_molecule_eV": {"rev-vdW-DF2": -2.39, "r²SCAN+rVV10": -2.76, "optB88-vdW": -2.28, "RPBE": -0.32, "range": "2.44 eV, 126% of their mean size (0.48 eV without RPBE)", "signs": "agree"}, "reaction_energy_eV": {"rev-vdW-DF2": 0.08, "r²SCAN+rVV10": 0.22, "optB88-vdW": -0.07, "RPBE": -0.04, "range": "0.29 eV, 283% of their mean size (0.29 eV without RPBE)", "signs": "differ"}, "rates": {"about": "By transition-state theory, at kT/h over the highest in free energy of the top and the two sides, with no tunnelling, diffusion or count of equivalent paths. Where two fragments meet, a constant is per site, and is to be multiplied by both coverages. The adsorbate's atoms vibrate harmonically on a rigid slab, with imaginary modes and those under 50 cm⁻¹ raised to that, which understates the entropy of what is loosely bound.", "°C": [200, 300, 400], "forward": {"rev-vdW-DF2_zero_point_change_to_the_top_eV": -0.01, "rev-vdW-DF2_prefactor_over_the_top_at_300_°C_per_s": "7.6e+13", "log10_rate_constant_per_s": {"rev-vdW-DF2": [5.5, 7.1, 8.1], "r²SCAN+rVV10": [3.4, 5.3, 6.6], "optB88-vdW": [7.3, 8.5, 9.3], "RPBE": [12.2, 12.5, 12.8], "range": [8.8, 7.2, 6.2], "range_without_RPBE": [3.9, 3.2, 2.7]}}, "backward": {"rev-vdW-DF2_zero_point_change_to_the_top_eV": 0.06, "rev-vdW-DF2_prefactor_over_the_top_at_300_°C_per_s": "1.7e+13", "log10_rate_constant_per_s": {"rev-vdW-DF2": [5.1, 6.6, 7.6], "r²SCAN+rVV10": [4.4, 5.9, 7.0], "optB88-vdW": [5.2, 6.6, 7.6], "RPBE": [10.4, 10.9, 11.3], "range": [6.0, 5.0, 4.3], "range_without_RPBE": [0.8, 0.7, 0.6]}}, "from_the_gas": {"about": "Of an ideal gas that is trapped at every collision, and then either leaves or takes this step, on 15 sites a nm².", "collisions_per_site_and_s_at_10_Pa": [5600.0, 5100.0, 4700.0], "log10_chance_per_collision": {"rev-vdW-DF2": [0.0, 0.0, 0.0], "r²SCAN+rVV10": [0.0, 0.0, 0.0], "optB88-vdW": [0.0, 0.0, 0.0], "RPBE": [-3.7, -4.3, -4.6], "range": [3.7, 4.3, 4.6], "range_without_RPBE": [0.0, 0.0, 0.0]}}}, "in_rev-vdW-DF2": {"apart": {"Al(CH3CH(CH2)CH3)2(Cp)*": "Al to 2 Al and 2 Co; C to 1 Co (×3); H to 1 Co; C to 1 Al and 1 Co (×2); C to 1 Al", "Al(CH3CH(CH2)CH3)2*": "Al to 1 Co", "(Cp)*": "C to 1 Al; C to 1 Co (×2); C to 1 Al and 1 Co (×2)"}, "along_the_path": {"before": {"eV_against_the_top_on_the_structures_mesh": -0.43, "parting_Al1–C36_Å": 2.23, "bonded": "Al to 1 Al and 1 Co; C to 1 Co; C to 1 Al and 1 Co (×3); C to 1 Al"}, "top": {"eV_against_the_top_on_the_structures_mesh": 0.0, "parting_Al1–C36_Å": 3.33, "bonded": "Al to 1 Al and 1 Co; C to 1 Co (×2); C to 1 Al and 1 Co (×2); C to 1 Al"}, "after": {"eV_against_the_top_on_the_structures_mesh": -0.02, "parting_Al1–C36_Å": 3.46, "bonded": "Al to 1 Al and 1 Co; C to 1 Co (×2); C to 1 Al and 1 Co (×3)"}}, "at_the_top": {"bonds_to_the_slab_Å": {"Al1–Co(s)": [2.35], "Al1–Al(s)": [3.15], "C28–Co(s)": [2.08], "C30–Co(s)": [2.11], "C30–Al(s)": [2.46], "C32–Co(s)": [2.23], "C32–Al(s)": [2.35], "C34–Co(s)": [2.04], "C36–Al(s)": [2.29]}, "own_bonds_Å": {"Al1–C2": 2.03, "C2–C5": 1.54, "C5–C7": 1.53, "C5–C11": 1.53, "Al1–C15": 2.0, "C15–C18": 1.53, "C18–C20": 1.53, "C18–C24": 1.53, "C28–C30": 1.45, "C30–C32": 1.5, "C32–C34": 1.43, "C28–C36": 1.48, "C34–C36": 1.44}, "bader_charge_e": -0.42, "bader_charges_e": {"Al1": 1.98, "C2": -0.67, "C5": 0.09, "C7": 0.02, "C11": 0.02, "C15": -0.66, "C18": 0.08, "C20": 0.02, "C24": 0.01, "C28": -0.16, "C30": -0.24, "C32": -0.31, "C34": -0.12, "C36": -0.35}, "work_function_eV": {"clean": 5.01, "with_it": 4.41}, "d_band_centre_of_the_bonded_atoms_when_clean_eV": -0.72, "moment_of_the_cell_μB": 1.02, "largest_move_of_a_slab_atom_Å": 0.26, "wavenumbers_cm-1": "20i 28 37 45 54 66 67 78 87 116 127 129 137 184 203 224 238 242 247 260 271 277 336 340 363 365 376 415 470 518 544 550 560 603 617 660 740 753 770 790 802 816 850 873 889 899 927 935 939 942 944 946 984 995 1002 1016 1040 1043 1048 1136 1144 1155 1164 1184 1190 1217 1252 1273 1283 1291 1300 1321 1336 1338 1339 1345 1353 1360 1366 1386 1408 1431 1435 1441 1443 1445 1451 1455 2701 2765 2835 2866 2870 2879 2916 2920 2924 2935 2948 2984 2985 2986 2990 2994 2996 3006 3051 3052 3062 3103 3106", "structure_Å": "Al1 0.00 0.00 2.18; C2 -1.88 -0.36 2.85; H3 -2.24 -1.18 2.18; H4 -2.47 0.52 2.51; C5 -2.32 -0.67 4.29; H6 -3.42 -0.79 4.28; C7 -2.01 0.49 5.24; H8 -2.43 1.44 4.86; H9 -2.45 0.31 6.24; H10 -0.93 0.63 5.37; C11 -1.74 -1.99 4.81; H12 -2.12 -2.22 5.82; H13 -2.01 -2.83 4.15; H14 -0.64 -1.94 4.88; C15 1.36 0.00 3.64; H16 1.22 -0.99 4.12; H17 0.99 0.72 4.40; C18 2.86 0.26 3.42; H19 3.18 -0.23 2.47; C20 3.73 -0.32 4.53; H21 4.80 -0.15 4.33; H22 3.57 -1.41 4.64; H23 3.49 0.15 5.50; C24 3.12 1.76 3.25; H25 2.54 2.16 2.40; H26 4.18 1.97 3.06; H27 2.81 2.31 4.15; C28 1.87 -3.03 1.93; H29 2.31 -2.19 2.45; C30 2.54 -4.31 1.85; H31 3.49 -4.49 2.35; C32 1.47 -5.36 1.89; H33 1.67 -6.38 2.23; C34 0.20 -4.73 2.09; H35 -0.67 -5.20 2.55; C36 0.42 -3.31 2.02; H37 -0.31 -2.62 2.46; Al(s) -2.05 0.85 -0.06; Co(s) 0.26 0.04 -0.16; Co(s) 2.57 -3.31 -0.01; Al(s) 2.63 -5.79 -0.11; Co(s) 0.27 -4.91 0.06; Al(s) 0.23 -2.35 -0.06"}}, "notes": ["Whatever has over nine atoms other than H is in a wider cell than the rest. Each energy is taken against its own cell's clean slab.", "No barrier was sought between the gas and its adsorbed state."], "doubts": ["Some of these results are doubtful; see the notes after them."], "notes_on_the_results": {"doubts": ["Al(CH3CH(CH2)CH3)2(Cp)* had the program's warning on its electronic state: unconfirmed nonmagnetic state.", "Al(CH3CH(CH2)CH3)2(Cp)* has a ring that lies on the slab, and holds its Al by only one carbon, so it's well on the way to splitting.", "The top has a moment, but r²SCAN+rVV10 would make the whole slab a magnet. So that method ran without spin, and its energy includes rev-vdW-DF2's change with spin, of -0.02 eV."]}, "run_times": ["a search for a fragment's poses with the learned potential PET-MAD (149 atoms): 2,508 s on 16 vCPUs (AMD EPYC).", "a search for a step's saddles with the learned potential PET-MAD (149 atoms): 1,669 s on 16 vCPUs (AMD EPYC).", "rev-vdW-DF2 search for a saddle and its ends in our DFT code, with the learned potential PET-MAD choosing the steps, 2 runs (149 atoms): 1,580 to 3,053 s each on 16 vCPUs (AMD EPYC).", "rev-vdW-DF2 relaxation of a slab in our DFT code (112 atoms): 90 s on 16 vCPUs (AMD EPYC).", "rev-vdW-DF2 single point on a slab in our DFT code, with a search for lower electronic states, 4 runs (112 to 149 atoms): 39 to 1,600 s each on 16 vCPUs (AMD EPYC).", "r²SCAN+rVV10 single point on a slab in our DFT code, with a search for lower electronic states, 2 runs (112 to 149 atoms): 145 to 229 s each on 16 vCPUs (AMD EPYC).", "optB88-vdW single point on a slab in our DFT code, with a search for lower electronic states, 2 runs (112 to 149 atoms): 59 to 2,523 s each on 16 vCPUs (AMD EPYC).", "RPBE single point on a slab in our DFT code, with a search for lower electronic states, 2 runs (112 to 149 atoms): 37 to 1,935 s each on 16 vCPUs (AMD EPYC).", "searches for saddles and their ends with a learned potential, and not DFT (149 atoms): 26 s on one shared H100.", "rev-vdW-DF2 force constants of an adsorbate by finite differences in our DFT code, 7 runs (149 atoms): 652 to 1,165 s each on 16 vCPUs (AMD EPYC)."]}